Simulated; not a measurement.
{"formula": "KCaUCl6", "space_group": "P-31c", "property": "magnetic ground state among collinear orders", "method": {"name": "r²SCAN+U (U = 1 eV on uranium)", "program": "dft", "known_error": "On oxides and halides of Ce and uranium we have tested it on only two measured magnets, which are too few to give its error."}, "notes": ["The moments are spins alone, and a site's is that within a sphere whose radius is about 0.4 of its atom's shortest bond.", "The values with spin–orbit coupling rest on a further run, with no atom moved and the spins started along c. All the others leave it out. A small change in an actinide's spin doesn't show that the coupling matters little.", "The moments on uranium are the spins alone, without the orbital moment, which opposes the spin and is usually as large or larger. The real moments on uranium, and their order, may be quite different, or they may vanish.", "In our tests on UO₂, CeO₂ and CeF₃, the gap in r²SCAN+U was about 1 to 3 eV too narrow (against the measured gaps in Chen and Kaltsoyannis, J. Phys. Chem. C 126, 11426, 2022; Lukens et al., Chemical Science, 2023; and Itoh et al., Journal of Luminescence, 2009).", "With spin–orbit coupling a gap in r²SCAN+U is usually too narrow, so it needn't be nearer the real one than the gap without."], "caution": "Some of these results are doubtful; see the notes after them.", "values": {"magnetic_order": "ferromagnetic", "kind_of_order_is_decided_in_this_method": false, "net_moment_μB_per_formula_unit": 3.0, "magnetisation_T": 0.12, "site_moments_μB": {"U": 2.72}, "with_spin_orbit": {"sizes_of_spin_moments_μB": {"U": 2.61}, "net_spin_moment_μB_per_formula_unit": 2.9}, "without_it_on_the_same_k_points": {"sizes_of_spin_moments_μB": {"U": 2.72}, "net_spin_moment_μB_per_formula_unit": 3.0}, "list_of_orders": [{"order": "parallel spins", "energy_meV_per_magnetic_atom": 0}, {"order": "spins opposed in none of the U–U pairs at 7.22 Å and half at 7.79 Å", "energy_meV_per_magnetic_atom": 0.0}, {"order": "spins opposed in none of the U–U pairs at 7.22 Å and all at 7.79 Å", "energy_meV_per_magnetic_atom": 0.0}, {"order": "spins opposed in 2/3 of the U–U pairs at 7.22 Å and 1/3 at 7.79 Å", "energy_meV_per_magnetic_atom": 0.1}]}, "structure": {"cell": {"a": 7.222, "c": 13.157}, "sites": [["K", "2b", 0, 0, 0], ["Ca", "2c", "1/3", "2/3", 0.25], ["U", "2d", "2/3", "1/3", 0.25], ["Cl", "12i", 0.0039, 0.3667, 0.1343]], "relaxed_in": "r²SCAN+U (U = 1 eV on uranium)", "starting_structure": "a calculated one from the Alexandria database"}, "ground_state": {"method": "r²SCAN+U", "program": "dft", "energy_above_hull_meV_per_atom": 33}, "notes_on_the_results": {"notes": ["By their coarse meshes of k-points, the list's energies can be several meV off.", "The magnetic order is undecided, since the lowest states are too close to rank with confidence. One of them has opposed spins and no net moment, and the values are for another. The spins lie 7.2 Å or more apart and hardly couple, so they would be paramagnetic at all but the lowest temperatures.", "This is the lowest state found from seven collinear starts. The list's distances and energies, per U, are from rougher runs with fewer k-points, on the structure relaxed from parallel spins. In the rougher runs, an opposed order at +0.1 meV per U has a gap in r²SCAN+U that is 0.06 eV wider than parallel spins'. The list leaves out further states, from +0.1 up.", "The electrons with a U may settle in several states, and this is the lowest that a search found in this cell. A run that starts from free atoms' orbitals, with high parallel spins, ends instead in a metal. That lies 86 meV per atom above the lowest state that a search of the orbitals finds, with both on a starting guess that a learned potential had relaxed and DFT hadn't."]}}